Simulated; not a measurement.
{"step": "NiCl2* + SiH3* → NiCl* + SiH3Cl*", "face": "NiSi₂(111)", "about": "Part of a network of reactions for the thermal atomic layer deposition of NiSi2 on itself. The slab was cut from the crystal at rev-vdW-DF2's lattice (a = 5.437 Å), and is 10.9 Å thick, with its lowest 50% of atoms held and Si outermost. In rev-vdW-DF2 it had the lowest surface energy of 18 endings of 9 low-index faces that aren't polar, each in its smallest cell, at chemical potentials midway between those of the film's equilibria with its two neighbouring solids. In rev-vdW-DF2's tests of this slab with Cl, CO and an adatom, a finer k-mesh than the energies' moved an energy of adsorption by up to 0.02 eV (2.5%), a wider cell (where the site was the same) by 0.009 eV (1.1%), and more held layers by 0.01 eV (1.2%), where the percentages are of those energies' mean size.", "method": "Plane-wave PAW DFT in our DFT code. rev-vdW-DF2 made the structures and vibrations, from starts that learned potentials proposed, and r²SCAN+rVV10, optB88-vdW and RPBE are single points on those structures. optB88-vdW is close kin to rev-vdW-DF2, so their agreement shows little, and RPBE has no dispersion, so it binds large fragments too weakly. A star marks what is adsorbed. Each fragment is alone in its cell on a clean face, where a film that grows is crowded and rough. Energies are electronic, with no zero-point energy unless they say so. The slab is Ni36Si72, with its lowest 54 atoms held, in a cell of 1.15 nm² by 30 Å, with a dipole correction. Its k-mesh is 2×2 shifted for structures and 3×3 shifted for energies, which are extrapolated from a Gaussian smearing of 0.2 eV. Each energy had a search for lower electronic states. rev-vdW-DF2's also tested for a magnet, and the other methods have spin only where it found one. Wavenumbers are with the slab held still, so by the reduced mass the stretch of a bond to one of its atoms is too low, by up to about half where that atom is much the lighter. Reactants and products are each at their lowest found, and apart, from runs that aren't among those timed here. For a metal complex that any cycle doses, a whole silane, H2, O2, O3 and N2O, that is only among the forms in which it lands from the gas. Atoms count as bonded within 1.22 times the sum of their covalent radii plus 0.1 Å, and hollows of different stacking aren't told apart.", "search": "The learned potential PET-MAD began 18 scans and 40 guesses with the bonds half made, and refined the lowest. Another learned potential climbed from 32 copies of the lowest tops. DFT tried 1 of the lowest paths, and a lower one may exist. Moves between sites and conformers are taken to be faster than the step. One calculator jumped between all these structures, which is the likely cause of any warning on its trajectory's energy.", "known_errors": ["Against 15 barriers of small molecules on Ru, Rh, Ir and NiAl, derived from measurements (three are those of functionals that match molecular beams, one of them RPBE), the mean absolute error was 0.41 eV (46% of the mean size) in rev-vdW-DF2, 0.50 (55%) in r²SCAN+rVV10, 0.35 (39%) in optB88-vdW and 0.16 (18%) in RPBE. On average rev-vdW-DF2 put the 7 from the gas 0.56 eV (77%) too low, the 5 splittings on the surface 0.29 eV (31%) too low and the 3 recombinations 0.28 eV (22%) too high. In rev-vdW-DF2, 29 differences between them of over 0.2 eV (0.87 on average) were 58% off, and 86% had the right sign. So rev-vdW-DF2 missed our pass mark (0.2 eV and 25%, with differences under 50% off and 85% right in sign). RPBE met it. Trends between faces are barely tested. No measured case had a halogen, a precursor or a large ligand, or was on Mo or a silicide.", "In all 26 whole reactions that were checked against tabulated enthalpies (of metal halides, carbonyls and RuO₄), all four methods put the way from the gaseous precursor to the film too far uphill, by a mean 1.6 to 1.9 eV a molecule (47% to 57% of the mean size). Their spread doesn't show this error, and how it's shared among the steps is unknown.", "A random 162 steps were searched again on PET-MAD alone, about three times as hard and from another seed. In rev-vdW-DF2 its top was over 0.1 eV lower (about 14% of a typical barrier) in 24, and that much higher in 11. Only 10 of the lower ones were converged saddles that lead to the products, and those were at most 0.5 eV lower.", "As a test of the program alone, VASP made r²SCAN+rVV10 single points on the same structures for 1099 steps of smaller fragments without spin. Its barriers differed from our DFT code's by a mean 0.004 eV (0.6% of their mean size), and by at most 0.03."], "outcome": "The top is a saddle that was converged on DFT's forces, with a negative curvature along its mode. DFT relaxations from its two sides gave the structures before and after it. Those could stop at 0.05 eV/Å, so either may be a shelf and no true minimum. It's the highest point of a path of several stages, not all of which DFT followed.", "top_above_the_reactants_eV": {"rev-vdW-DF2": 0.8, "r²SCAN+rVV10": 0.83, "optB88-vdW": 0.82, "RPBE": 0.83, "range": "0.03 eV, 4% of their mean size (0.03 eV without RPBE)"}, "reaction_energy_eV": {"rev-vdW-DF2": 0.0, "r²SCAN+rVV10": -0.05, "optB88-vdW": 0.07, "RPBE": -0.21, "range": "0.28 eV, of values near zero (0.12 eV without RPBE)", "signs": "differ"}, "rates": {"about": "By transition-state theory, at kT/h over the highest in free energy of the top and the two sides, with no tunnelling, diffusion or count of equivalent paths. Where two fragments meet, a constant is per site, and is to be multiplied by both coverages. The adsorbate's atoms vibrate harmonically on a rigid slab, with imaginary modes and those under 50 cm⁻¹ raised to that, which understates the entropy of what is loosely bound.", "°C": [200, 300, 400], "forward": {"rev-vdW-DF2_zero_point_change_to_the_top_eV": 0.01, "rev-vdW-DF2_prefactor_over_the_top_at_300_°C_per_s": "7.1e+11", "log10_rate_constant_per_s": {"rev-vdW-DF2": [3.3, 4.8, 5.8], "r²SCAN+rVV10": [2.9, 4.5, 5.6], "optB88-vdW": [3.1, 4.6, 5.6], "RPBE": [3.0, 4.5, 5.6], "range": [0.4, 0.3, 0.2], "range_without_RPBE": [0.4, 0.3, 0.2]}}, "backward": {"rev-vdW-DF2_zero_point_change_to_the_top_eV": -0.04, "rev-vdW-DF2_prefactor_over_the_top_at_300_°C_per_s": "3.5e+11", "log10_rate_constant_per_s": {"rev-vdW-DF2": [3.4, 4.8, 5.9], "r²SCAN+rVV10": [2.5, 4.1, 5.2], "optB88-vdW": [3.9, 5.2, 6.2], "RPBE": [0.9, 2.7, 4.1], "range": [3.0, 2.5, 2.1], "range_without_RPBE": [1.4, 1.1, 1.0]}}}, "in_rev-vdW-DF2": {"apart": {"NiCl2*": "Ni to 1 Ni and 2 Si; Cl to 1 Si (×2)", "SiH3*": "Si to 1 Si", "NiCl*": "Ni to 3 Ni and 4 Si; Cl to 1 Si", "SiH3Cl*": "no bond to the slab"}, "along_the_path": {"before": {"eV_against_the_top_on_the_structures_mesh": -0.76, "parting_Ni1–Cl2_Å": 2.08, "forming_Cl2–Si4_Å": 4.45, "bonded": "Ni to 1 Ni and 2 Si; Cl to 1 Si; Si to 1 Si"}, "top": {"eV_against_the_top_on_the_structures_mesh": 0.0, "parting_Ni1–Cl2_Å": 2.23, "forming_Cl2–Si4_Å": 2.42, "bonded": "Ni to 1 Ni and 2 Si; Cl to 1 Si; Si to 1 Si"}, "after": {"eV_against_the_top_on_the_structures_mesh": -0.47, "parting_Ni1–Cl2_Å": 2.28, "forming_Cl2–Si4_Å": 2.12, "bonded": "Ni to 1 Ni and 2 Si; Cl to 1 Si"}}, "at_the_top": {"bonds_to_the_slab_Å": {"Ni1–Si(s)": [2.24, 2.43], "Ni1–Ni(s)": [2.45], "Cl3–Si(s)": [2.16], "Si4–Si(s)": [2.75]}, "own_bonds_Å": {"Ni1–Cl2": 2.23, "Ni1–Cl3": 2.58, "Cl2–Si4": 2.42, "Si4–H5": 1.5, "Si4–H6": 1.48, "Si4–H7": 1.49}, "bader_charge_e": -0.71, "bader_charges_e": {"Ni1": 0.15, "Cl2": -0.61, "Cl3": -0.69, "Si4": 2.34, "H5": -0.63, "H6": -0.63, "H7": -0.63}, "work_function_eV": {"clean": 4.74, "with_it": 5.0}, "d_band_centre_of_the_bonded_atoms_when_clean_eV": -2.67, "largest_move_of_a_slab_atom_Å": 0.26, "wavenumbers_cm-1": "162i 40 68 72 82 113 126 146 170 183 270 276 316 568 703 709 759 905 2028 2147 2174", "structure_Å": "Ni1 0.00 0.00 1.47; Cl2 0.38 1.29 3.25; Cl3 -2.02 -1.44 2.17; Si4 1.00 3.47 2.39; H5 -0.28 3.40 1.61; H6 2.36 2.94 2.17; H7 0.87 4.32 3.61; Ni(s) -0.46 -0.56 -0.87; Si(s) 1.42 -1.48 0.15; Si(s) -0.37 1.62 -0.04; Si(s) -2.31 -1.63 0.03; Si(s) 1.51 4.97 0.15"}}, "notes": ["SiH3Cl* is taken as it lands from the gas, with no full bond from its Si to the slab. A form with one may be much lower, and may be the one in which it lands on another face."], "run_times": ["a search for a fragment's poses with the learned potential PET-MAD (111 atoms): 668 s on 16 vCPUs (AMD EPYC).", "a search for a step's saddles with the learned potential PET-MAD (115 atoms): 3,598 s on 16 vCPUs (Intel Xeon).", "rev-vdW-DF2 search for a saddle and its ends in our DFT code, with the learned potential PET-MAD choosing the steps, 2 runs (115 atoms): 757 to 3,386 s each on 16 vCPUs (AMD EPYC, Intel Xeon).", "rev-vdW-DF2 relaxation of a slab in our DFT code (108 atoms): 33 s on 16 vCPUs (AMD EPYC).", "rev-vdW-DF2 single point on a slab in our DFT code, with a search for lower electronic states, 3 runs (108 to 115 atoms): 26 to 506 s each on 16 vCPUs (AMD EPYC, Intel Xeon).", "r²SCAN+rVV10 single point on a slab in our DFT code, with a search for lower electronic states, 2 runs (108 to 115 atoms): 154 to 204 s each on 16 vCPUs (AMD EPYC).", "optB88-vdW single point on a slab in our DFT code, with a search for lower electronic states, 2 runs (108 to 115 atoms): 47 to 60 s each on 16 vCPUs (AMD EPYC).", "RPBE single point on a slab in our DFT code, with a search for lower electronic states, 2 runs (108 to 115 atoms): 34 to 85 s each on 16 vCPUs (AMD EPYC, Intel Xeon).", "searches for saddles and their ends with a learned potential, and not DFT (115 atoms): 32 s on one shared H100.", "rev-vdW-DF2 force constants of an adsorbate by finite differences in our DFT code, 2 runs (115 atoms): 352 to 924 s each on 16 vCPUs (AMD EPYC, Intel Xeon)."]}